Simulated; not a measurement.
{"series": "added Br, on bare Ag(100)", "what_changes": "the coverage", "about": "These values are gathered from the members' own records, and the series may have further members that aren't given here. A pair of members is compared in the methods that have both. The methods disagree on it if two put it in opposite orders, each by more than any stated margin, and it's otherwise too close to tell if one is within that margin. Signs are counted likewise. A percentage is null where the mean size is within the margin. Agreement between methods doesn't show that they're right.", "quantities": [{"quantity": "the mean energy of 1/2 Br₂(g) → Br(surface), in eV", "methods_and_checks": ["r²SCAN+rVV10, on the lowest structures that a search on learned potentials and DFT's relaxations found. A mean or a change counts from the starting surface. RPBE and rev-vdW-DF2 are single points on the r²SCAN+rVV10 structures and lattice, and of those only rev-vdW-DF2 has dispersion. The cell keeps the untreated lattice, so a modified layer can be strained. Energies have no zero-point, thermal or spin–orbit terms, and none is a barrier. Against measurements, r²SCAN+rVV10 overbound atoms on metals by a mean 12% of their bonds (28% for halogens), where RPBE erred by 5%, and its shifts of levels were off by 38%. Both missed our marks."], "members": [{"member": "0.8 per nm², or 1/16 for each (1×1) cell of the unreconstructed face", "note": "The added atoms lie on the surface, and break none of its back bonds.", "r²SCAN+rVV10": -2.09, "RPBE": -1.29, "rev-vdW-DF2": -1.72}, {"member": "3.0 per nm², or 1/4 for each (1×1) cell of the unreconstructed face", "note": "The added atoms lie on the surface, and break none of its back bonds.", "r²SCAN+rVV10": -2.11, "RPBE": -1.31, "rev-vdW-DF2": -1.75}, {"member": "6.0 per nm², or 1/2 for each (1×1) cell of the unreconstructed face", "note": "The added atoms lie on the surface, and break none of its back bonds.", "r²SCAN+rVV10": -2.04, "RPBE": -1.19, "rev-vdW-DF2": -1.69}, {"member": "9.0 per nm², or 3/4 for each (1×1) cell of the unreconstructed face", "note": "Back bonds broken in the cell: 20. Added atoms that lie beneath a neighbour: 5. Atoms other than H, N, O, S and halogens that lie over 1.2 Å from the starting places that they best match: 3 Ag (up to 4.6 Å; 3 lifted by over 1.5 Å, and at most 4.5).", "r²SCAN+rVV10": -1.59, "RPBE": -0.91, "rev-vdW-DF2": -1.31}, {"member": "12.0 per nm², or 1 for each (1×1) cell of the unreconstructed face", "note": "Back bonds broken in the cell: 57. Added atoms that lie beneath a neighbour: 7. Atoms other than H, N, O, S and halogens that lie over 1.2 Å from the starting places that they best match: 10 Ag (up to 4.9 Å; 10 lifted by over 1.5 Å, and at most 3.2). With so many moved, another matching of the atoms could give far fewer broken and new bonds. New bonds among the surface's own atoms: 9 Ag–Ag.", "r²SCAN+rVV10": -1.5, "RPBE": -0.83, "rev-vdW-DF2": -1.22}, {"member": "18.1 per nm², or 3/2 for each (1×1) cell of the unreconstructed face", "note": "Back bonds broken in the cell: 80. Added atoms that lie beneath a neighbour: 16. Atoms other than H, N, O, S and halogens that lie over 1.2 Å from the starting places that they best match: 16 Ag (up to 5.0 Å; 16 lifted by over 1.5 Å, and at most 4.9). With so many moved, another matching of the atoms could give far fewer broken and new bonds. The added atoms have parted a group of 8 of its own atoms from the rest, so which atom came from where is unsure.", "r²SCAN+rVV10": -1.42, "RPBE": -0.84, "rev-vdW-DF2": -1.16}], "agreement": {"margin": 0.03, "all methods": {"on_each_member's_sign": {"agree": 6, "disagree": 0}, "on_each_pair's_order": {"agree": 12, "disagree": 0, "too_close_to_tell": 3}}, "RPBE against r²SCAN+rVV10": {"on_each_member's_sign": {"agree": 6, "disagree": 0}, "on_each_pair's_order": {"agree": 13, "disagree": 0, "too_close_to_tell": 2}, "mean_difference": 0.73, "mean_absolute_difference_as_percent_of_the_mean_size": 40.7, "mean_absolute_difference_in_changes_between_members_as_percent_of_their_mean_size": 32.8}, "rev-vdW-DF2 against r²SCAN+rVV10": {"on_each_member's_sign": {"agree": 6, "disagree": 0}, "on_each_pair's_order": {"agree": 13, "disagree": 0, "too_close_to_tell": 2}, "mean_difference": 0.317, "mean_absolute_difference_as_percent_of_the_mean_size": 17.7, "mean_absolute_difference_in_changes_between_members_as_percent_of_their_mean_size": 15.2}}}, {"quantity": "the change of the work function, in eV", "methods_and_checks": [{"for": ["0.8 per nm², or 1/16 for each (1×1) cell of the unreconstructed face", "3.0 per nm², or 1/4 for each (1×1) cell of the unreconstructed face", "6.0 per nm², or 1/2 for each (1×1) cell of the unreconstructed face"], "about": "r²SCAN+rVV10, on the lowest structures that a search on learned potentials and DFT's relaxations found. A mean or a change counts from the starting surface. RPBE and rev-vdW-DF2 are single points on the r²SCAN+rVV10 structures and lattice, and of those only rev-vdW-DF2 has dispersion. The cell keeps the untreated lattice, so a modified layer can be strained. Energies have no zero-point, thermal or spin–orbit terms, and none is a barrier. Against measurements, r²SCAN+rVV10 overbound atoms on metals by a mean 12% of their bonds (28% for halogens), where RPBE erred by 5%, and its shifts of levels were off by 38%. Both missed our marks."}, {"for": ["9.0 per nm², or 3/4 for each (1×1) cell of the unreconstructed face", "12.0 per nm², or 1 for each (1×1) cell of the unreconstructed face", "18.1 per nm², or 3/2 for each (1×1) cell of the unreconstructed face"], "about": "r²SCAN+rVV10, on the lowest structures that a search on learned potentials and DFT's relaxations found. A mean or a change counts from the starting surface. RPBE and rev-vdW-DF2 are single points on the r²SCAN+rVV10 structures and lattice, and of those only rev-vdW-DF2 has dispersion. The cell keeps the untreated lattice, so a modified layer can be strained. Energies have no zero-point, thermal or spin–orbit terms, and none is a barrier. Against measurements, r²SCAN+rVV10 overbound atoms on metals by a mean 12% of their bonds (28% for halogens), where RPBE erred by 5%, and its shifts of levels were off by 38%. Both missed our marks. A rebuilt layer's shift of levels depends on the structure that its search ended in, which all the methods share. In 76 such layers a second search moved it by a mean 22% (0.24 eV) in r²SCAN+rVV10, and by up to 2 eV, with a change of sign. It moved 78 plain overlayers' shifts by a mean 4%, and seven of those by 0.05 to 0.5 eV."}], "members": [{"member": "0.8 per nm², or 1/16 for each (1×1) cell of the unreconstructed face", "r²SCAN+rVV10": 0.24, "RPBE": 0.24, "rev-vdW-DF2": 0.21}, {"member": "3.0 per nm², or 1/4 for each (1×1) cell of the unreconstructed face", "r²SCAN+rVV10": 0.75, "RPBE": 0.75, "rev-vdW-DF2": 0.64}, {"member": "6.0 per nm², or 1/2 for each (1×1) cell of the unreconstructed face", "r²SCAN+rVV10": 1.37, "RPBE": 1.31, "rev-vdW-DF2": 1.15}, {"member": "9.0 per nm², or 3/4 for each (1×1) cell of the unreconstructed face", "r²SCAN+rVV10": 1.87, "RPBE": 1.76, "rev-vdW-DF2": 1.56}, {"member": "12.0 per nm², or 1 for each (1×1) cell of the unreconstructed face", "r²SCAN+rVV10": 1.32, "RPBE": 1.25, "rev-vdW-DF2": 1.1}, {"member": "18.1 per nm², or 3/2 for each (1×1) cell of the unreconstructed face", "r²SCAN+rVV10": 1.92, "RPBE": 1.76, "rev-vdW-DF2": 1.56}], "agreement": {"margin": 0.03, "all methods": {"on_each_member's_sign": {"agree": 6, "disagree": 0}, "on_each_pair's_order": {"agree": 14, "disagree": 0, "too_close_to_tell": 1}}, "RPBE against r²SCAN+rVV10": {"on_each_member's_sign": {"agree": 6, "disagree": 0}, "on_each_pair's_order": {"agree": 14, "disagree": 0, "too_close_to_tell": 1}, "mean_difference": -0.0667, "mean_absolute_difference_as_percent_of_the_mean_size": 5.4, "mean_absolute_difference_in_changes_between_members_as_percent_of_their_mean_size": 9.7}, "rev-vdW-DF2 against r²SCAN+rVV10": {"on_each_member's_sign": {"agree": 6, "disagree": 0}, "on_each_pair's_order": {"agree": 14, "disagree": 0, "too_close_to_tell": 1}, "mean_difference": -0.208, "mean_absolute_difference_as_percent_of_the_mean_size": 16.7, "mean_absolute_difference_in_changes_between_members_as_percent_of_their_mean_size": 19.1}}}, {"quantity": "the energy to take off Ag(g), in eV", "methods_and_checks": ["r²SCAN+rVV10. Each value is one local removal from the lowest structure that a search found, with ligands from within 5 Å. What stays behind was only relaxed, so a value is an upper bound, and can jump by several eV between members with the atom that was within reach and how well its hole heals. All the methods share those structures, so their agreement doesn't make such a jump a trend in etching. None has been checked against a measurement. RPBE and rev-vdW-DF2 are single points on the r²SCAN+rVV10 structures and lattice, and of those only rev-vdW-DF2 has dispersion. The cell keeps the untreated lattice, so a modified layer can be strained. Energies have no zero-point, thermal or spin–orbit terms, and none is a barrier."], "members": [{"member": "0.8 per nm², or 1/16 for each (1×1) cell of the unreconstructed face", "note": "Bonds cut: 8 Ag–Ag and 1 Ag–Br.", "r²SCAN+rVV10": 3.58, "RPBE": 2.24, "rev-vdW-DF2": 3.12}, {"member": "3.0 per nm², or 1/4 for each (1×1) cell of the unreconstructed face", "note": "Bonds cut: 8 Ag–Ag and 1 Ag–Br.", "r²SCAN+rVV10": 3.56, "RPBE": 2.14, "rev-vdW-DF2": 3.09}, {"member": "6.0 per nm², or 1/2 for each (1×1) cell of the unreconstructed face", "note": "Bonds cut: 8 Ag–Ag and 2 Ag–Br.", "r²SCAN+rVV10": 3.61, "RPBE": 2.15, "rev-vdW-DF2": 3.13}, {"member": "9.0 per nm², or 3/4 for each (1×1) cell of the unreconstructed face", "note": "Bonds cut: 4 Ag–Br and 1 Ag–Ag.", "r²SCAN+rVV10": 3.97, "RPBE": 2.94, "rev-vdW-DF2": 3.45}, {"member": "12.0 per nm², or 1 for each (1×1) cell of the unreconstructed face", "note": "Bonds cut: 4 Ag–Ag and 4 Ag–Br.", "r²SCAN+rVV10": 3.04, "RPBE": 1.83, "rev-vdW-DF2": 2.61}, {"member": "18.1 per nm², or 3/2 for each (1×1) cell of the unreconstructed face", "note": "Bonds cut: 2 Ag–Ag and 5 Ag–Br.", "r²SCAN+rVV10": 3.97, "RPBE": 2.47, "rev-vdW-DF2": 3.31}], "agreement": {"margin": 0.03, "all methods": {"on_each_member's_sign": {"agree": 6, "disagree": 0}, "on_each_pair's_order": {"agree": 11, "disagree": 0, "too_close_to_tell": 4}}, "RPBE against r²SCAN+rVV10": {"on_each_member's_sign": {"agree": 6, "disagree": 0}, "on_each_pair's_order": {"agree": 11, "disagree": 0, "too_close_to_tell": 4}, "mean_difference": -1.33, "mean_absolute_difference_as_percent_of_the_mean_size": 36.6, "mean_absolute_difference_in_changes_between_members_as_percent_of_their_mean_size": 53.8}, "rev-vdW-DF2 against r²SCAN+rVV10": {"on_each_member's_sign": {"agree": 6, "disagree": 0}, "on_each_pair's_order": {"agree": 12, "disagree": 0, "too_close_to_tell": 3}, "mean_difference": -0.503, "mean_absolute_difference_as_percent_of_the_mean_size": 13.9, "mean_absolute_difference_in_changes_between_members_as_percent_of_their_mean_size": 22.7}}}, {"quantity": "the energy to take off AgBr(g), in eV", "methods_and_checks": ["r²SCAN+rVV10. Each value is one local removal from the lowest structure that a search found, with ligands from within 5 Å. What stays behind was only relaxed, so a value is an upper bound, and can jump by several eV between members with the atom that was within reach and how well its hole heals. All the methods share those structures, so their agreement doesn't make such a jump a trend in etching. None has been checked against a measurement. RPBE and rev-vdW-DF2 are single points on the r²SCAN+rVV10 structures and lattice, and of those only rev-vdW-DF2 has dispersion. The cell keeps the untreated lattice, so a modified layer can be strained. Energies have no zero-point, thermal or spin–orbit terms, and none is a barrier."], "members": [{"member": "0.8 per nm², or 1/16 for each (1×1) cell of the unreconstructed face", "note": "Bonds cut: 8 Ag–Ag and 3 Ag–Br. It had 1 of its 1 ligand already.", "r²SCAN+rVV10": 3.9, "RPBE": 2.05, "rev-vdW-DF2": 3.28}, {"member": "3.0 per nm², or 1/4 for each (1×1) cell of the unreconstructed face", "note": "Bonds cut: 8 Ag–Ag and 3 Ag–Br. It had 1 of its 1 ligand already.", "r²SCAN+rVV10": 3.9, "RPBE": 1.99, "rev-vdW-DF2": 3.29}, {"member": "6.0 per nm², or 1/2 for each (1×1) cell of the unreconstructed face", "note": "Bonds cut: 4 Ag–Br and 8 Ag–Ag. It had 1 of its 1 ligand already.", "r²SCAN+rVV10": 3.6, "RPBE": 1.49, "rev-vdW-DF2": 3.01}, {"member": "9.0 per nm², or 3/4 for each (1×1) cell of the unreconstructed face", "note": "Bonds cut: 2 Ag–Ag and 3 Ag–Br. It had 1 of its 1 ligand already.", "r²SCAN+rVV10": 2.4, "RPBE": 1.29, "rev-vdW-DF2": 2.04}, {"member": "12.0 per nm², or 1 for each (1×1) cell of the unreconstructed face", "note": "Bonds cut: 2 Ag–Ag and 5 Ag–Br. It had 1 of its 1 ligand already.", "r²SCAN+rVV10": 2.56, "RPBE": 1.21, "rev-vdW-DF2": 2.11}, {"member": "18.1 per nm², or 3/2 for each (1×1) cell of the unreconstructed face", "note": "Bonds cut: 2 Ag–Ag and 7 Ag–Br. It had 1 of its 1 ligand already. Its own record lists a doubt.", "r²SCAN+rVV10": 3.21, "RPBE": 0.92, "rev-vdW-DF2": 2.58}], "agreement": {"margin": 0.03, "all methods": {"on_each_member's_sign": {"agree": 6, "disagree": 0}, "on_each_pair's_order": {"agree": 11, "disagree": 3, "too_close_to_tell": 1}}, "RPBE against r²SCAN+rVV10": {"on_each_member's_sign": {"agree": 6, "disagree": 0}, "on_each_pair's_order": {"agree": 11, "disagree": 3, "too_close_to_tell": 1}, "mean_difference": -1.77, "mean_absolute_difference_as_percent_of_the_mean_size": 54.3, "mean_absolute_difference_in_changes_between_members_as_percent_of_their_mean_size": 69.2}, "rev-vdW-DF2 against r²SCAN+rVV10": {"on_each_member's_sign": {"agree": 6, "disagree": 0}, "on_each_pair's_order": {"agree": 14, "disagree": 0, "too_close_to_tell": 1}, "mean_difference": -0.543, "mean_absolute_difference_as_percent_of_the_mean_size": 16.7, "mean_absolute_difference_in_changes_between_members_as_percent_of_their_mean_size": 15.8}}}]}